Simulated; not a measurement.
{"material": "β-Ga₂O₃/β-Al₁.₂₅In₀.₅Ga₀.₂₅O₃ on β-Al₁.₂₅In₀.₅Ga₀.₂₅O₃(010)", "family": "junctions of β-Ga₂O₃'s alloys", "design": {"substrate": "beta-Al1.25In0.5Ga0.25O3", "face": "010", "first": "beta-Ga2O3", "second": "beta-Al1.25In0.5Ga0.25O3"}, "junction": "β-Ga₂O₃/β-Al₁.₂₅In₀.₅Ga₀.₂₅O₃ on β-Al₁.₂₅In₀.₅Ga₀.₂₅O₃(010)", "structure": "β-gallia", "substrate": "β-Al₁.₂₅In₀.₅Ga₀.₂₅O₃", "face": "(010)", "method": {"program": "dft", "version": "0.2.0 for most permittivities and relaxations of superlattices", "settings": "PAW at 520 eV. Each layer is relaxed in r²SCAN as a strained bulk crystal. Its band edges are those of a dielectric-dependent hybrid, which is PBE0 with its share of exact exchange set once to the inverse of the layer's electronic permittivity in r²SCAN. r²SCAN adds the shifts from a finer k-mesh and from spin–orbit coupling. The potentials at the atoms of an r²SCAN superlattice line up the two layers, whose middles are held while the interfaces relax, and the barriers are the mean of its two interfaces'."}, "check_against_measurements": {"summary": "The barrier for electrons was compared with 10 measured junctions of β-(Al,Ga)₂O₃ on β-Ga₂O₃ (Bhuiyan et al., 2020, 2021 and 2023; Wakabayashi et al., 2018), each a valence offset from photoemission plus measured gaps, with up to 52% Al, which was rounded to eighths. Its mean error was 0.07 eV in a value and 0.12 eV in a change between two junctions, but nine of the ten come from one laboratory and are uncertain by 0.15 to 0.2 eV, and four are on (100), which isn't offered here since its calculated value depends by up to 0.2 eV on where the alloy's cell is cut. The barrier for holes, on which the type of alignment rests, failed its check, and the face's effect, alloys with In or more Al, other substrates and the gaps are unchecked.", "properties": {"barrier for electrons": {"bar": "met", "least_change_taken_as_resolved": "0.2 eV"}}, "failed": {"barrier for holes": "an error in a change of 0.133 eV, against a bar of 0.06 and 0.125 for predicting no change"}}, "warnings": "An alloy is one small ordered cell, the interfaces are undoped, and the atoms don't vibrate. Whether a layer could be grown, or would relax its strain, separate or take another structure, is untested.", "definitions": "The barrier for electrons is the second layer's conduction edge less the first's, and that for holes is the first's valence edge less the second's. Of the four methods, the last is the result, and the only one that the check against measurements speaks of. The substrate only sets the lattice in the plane. Strain is positive under tension, against a lattice that in an alloy is interpolated linearly between calculated ones.", "barriers_from_the_first_layer_into_the_second_eV": {"r²SCAN": {"electrons": 0.421, "holes": -0.132}, "HSE06": {"electrons": 0.32, "holes": -0.106}, "dielectric-dependent hybrid": {"electrons": 0.443, "holes": 0.145}, "that hybrid with spin–orbit coupling": {"electrons": 0.444, "holes": 0.146}}, "calculated_alignment": "straddling (type I)", "layers": [{"material": "β-Ga₂O₃", "is_an_ordered_model_of_an_alloy": false, "strains_along_the_cell_vectors_in_the_plane_percent": [-0.22, 0.69], "principal_strains_in_the_plane_percent": [-0.47, 1.29], "strain_along_the_growth_percent": -0.33, "mean_bonds_A": {"Ga–O": 2.001, "Ga–O in tetrahedra": 1.846}, "electronic_permittivity_r2scan": 3.78, "share_of_exact_exchange": 0.265, "orbitals_of_the_edges_r2scan": {"valence": {"O 2p": 0.985, "Ga 4p": 0.006, "Ga 3d": 0.007}, "conduction": {"O 2s": 0.317, "O 2p": 0.01, "Ga 4s": 0.661, "Ga 4p": 0.012}}, "gap_eV": {"r²SCAN": 2.984, "HSE06": 4.131, "dielectric-dependent hybrid": 5.0, "that hybrid with spin–orbit coupling": 5.001}, "structure_before_relaxing_A": {"symbols": ["O", "O", "O", "O", "O", "O", "O", "O", "O", "O", "O", "O", "Ga", "Ga", "Ga", "Ga", "Ga", "Ga", "Ga", "Ga"], "cell": [[5.796, 0.0, 0.0], [-2.772943, 12.023382, 0.0], [0.0, 0.0, 3.03163]], "positions": [[0.180024, 1.983858, 0.0], [2.783429, 2.080045, 0.0], [0.114192, 5.963597, 0.0], [2.908865, 6.059784, 0.0], [0.239628, 9.943337, 0.0], [2.843033, 10.039524, 0.0], [4.295336, 0.048094, 1.515815], [1.6261, 3.931646, 1.515815], [4.229504, 4.027833, 1.515815], [-1.206447, 7.995549, 1.515815], [1.396957, 8.091736, 1.515815], [-1.272279, 11.975288, 1.515815], [3.033255, 4.08795, 0.0], [-0.010198, 7.935432, 0.0], [1.376273, 1.923741, 1.515815], [1.646784, 10.099641, 1.515815], [4.358255, 1.082104, 0.0], [-1.335198, 10.941277, 0.0], [0.051273, 4.929586, 1.515815], [2.971784, 7.093795, 1.515815]]}, "structure_after_relaxing_A": {"symbols": ["O", "O", "O", "O", "O", "O", "O", "O", "O", "O", "O", "O", "Ga", "Ga", "Ga", "Ga", "Ga", "Ga", "Ga", "Ga"], "cell": [[5.796, 0.0, 0.0], [-2.772943, 12.023382, 0.0], [0.0, 0.0, 3.029003]], "positions": [[0.17371, 1.96582, -0.0], [2.791502, 2.088574, -0.0], [0.108693, 5.97602, -0.0], [2.914364, 6.047361, -0.0], [0.231555, 9.934807, -0.0], [2.849347, 10.057562, -0.0], [4.300836, 0.035671, 1.514502], [1.618026, 3.923117, 1.514502], [4.235818, 4.045871, 1.514502], [-1.212761, 7.977511, 1.514502], [1.405031, 8.100265, 1.514502], [-1.277779, 11.987711, 1.514502], [3.022959, 4.100132, -0.0], [9.8e-05, 7.92325, -0.0], [1.38657, 1.911559, 1.514502], [1.636487, 10.111823, 1.514502], [4.363033, 1.07555, -0.0], [-1.339976, 10.947831, -0.0], [0.046495, 4.936141, 1.514502], [2.976562, 7.087241, 1.514502]]}}, {"material": "β-Al₁.₂₅In₀.₅Ga₀.₂₅O₃", "is_an_ordered_model_of_an_alloy": true, "strains_along_the_cell_vectors_in_the_plane_percent": [0.0, 0.0], "principal_strains_in_the_plane_percent": [0.0, 0.0], "strain_along_the_growth_percent": 0.45, "mean_bonds_A": {"In–O": 2.138, "Al–O": 1.974, "Al–O in tetrahedra": 1.783, "Ga–O in tetrahedra": 1.825}, "electronic_permittivity_r2scan": 3.32, "share_of_exact_exchange": 0.301, "orbitals_of_the_edges_r2scan": {"valence": {"O 2p": 0.969, "Al 3p": 0.019}, "conduction": {"O 2s": 0.272, "O 2p": 0.115, "In 5s": 0.267, "In 5p": 0.021, "Al 3s": 0.172, "Al 3p": 0.009, "Ga 4s": 0.142}}, "gap_eV": {"r²SCAN": 3.273, "HSE06": 4.345, "dielectric-dependent hybrid": 5.589, "that hybrid with spin–orbit coupling": 5.591}, "structure_before_relaxing_A": {"symbols": ["O", "O", "O", "O", "O", "O", "O", "O", "O", "O", "O", "O", "In", "In", "Al", "Al", "Al", "Al", "Al", "Ga"], "cell": [[5.796, 0.0, 0.0], [-2.772943, 12.023382, 0.0], [0.0, 0.0, 3.052]], "positions": [[0.180024, 1.983858, 0.0], [2.783429, 2.080045, 0.0], [0.114192, 5.963597, 0.0], [2.908865, 6.059784, 0.0], [0.239628, 9.943337, 0.0], [2.843033, 10.039524, 0.0], [4.295336, 0.048094, 1.526], [1.6261, 3.931646, 1.526], [4.229504, 4.027833, 1.526], [-1.206447, 7.995549, 1.526], [1.396957, 8.091736, 1.526], [-1.272279, 11.975288, 1.526], [3.033255, 4.08795, 0.0], [-0.010198, 7.935432, 0.0], [1.376273, 1.923741, 1.526], [1.646784, 10.099641, 1.526], [4.358255, 1.082104, 0.0], [-1.335198, 10.941277, 0.0], [0.051273, 4.929586, 1.526], [2.971784, 7.093795, 1.526]]}, "structure_after_relaxing_A": {"symbols": ["O", "O", "O", "O", "O", "O", "O", "O", "O", "O", "O", "O", "In", "In", "Al", "Al", "Al", "Al", "Al", "Ga"], "cell": [[5.796, 0.0, 0.0], [-2.772943, 12.023382, 0.0], [0.0, 0.0, 3.065629]], "positions": [[0.158764, 1.756572, 0.0], [2.737411, 1.861389, 0.0], [0.141021, 5.768634, 0.0], [2.864373, 6.169412, 0.0], [0.282814, 10.167092, 0.0], [2.852048, 10.274099, 0.0], [4.307648, 0.109487, 1.532814], [1.438601, 3.718016, 1.532814], [4.353495, 3.993403, 1.532814], [-1.283507, 8.101518, 1.532814], [1.555545, 8.332977, 1.532814], [-1.294039, 11.923771, 1.532814], [2.961758, 4.014825, 0.0], [0.090115, 7.97095, 0.0], [1.30202, 1.74214, 1.532814], [1.69919, 10.295278, 1.532814], [4.338214, 0.999492, 0.0], [-1.320694, 11.020765, 0.0], [0.05937, 4.84334, 1.532814], [2.986421, 7.170659, 1.532814]]}}], "superlattice": {"thicknesses_A": {"β-Al₁.₂₅In₀.₅Ga₀.₂₅O₃": 10.7, "β-Ga₂O₃": 10.6}, "atoms_held": [2, 5, 9, 12, 16, 19, 22, 25, 29, 32, 36, 39, 44, 47, 50, 53, 58, 61, 64, 67, 71, 74, 78, 81, 85, 88, 93, 96, 100, 103, 107, 110, 113, 116, 121, 124, 127, 130, 135, 138], "structure_before_relaxing_A": {"symbols": ["O", "O", "O", "O", "O", "O", "O", "O", "O", "O", "O", "O", "O", "O", "O", "O", "O", "O", "O", "O", "O", "O", "O", "O", "O", "O", "O", "O", "O", "O", "O", "O", "O", "O", "O", "O", "O", "O", "O", "O", "O", "O", "In", "In", "In", "In", "In", "In", "In", "Al", "Al", "Al", "Al", "Al", "Al", "Al", "Al", "Al", "Al", "Al", "Al", "Al", "Al", "Al", "Al", "Al", "Ga", "Ga", "Ga", "Ga", "O", "O", "O", "O", "O", "O", "O", "O", "O", "O", "O", "O", "O", "O", "O", "O", "O", "O", "O", "O", "O", "O", "O", "O", "O", "O", "O", "O", "O", "O", "O", "O", "O", "O", "O", "O", "O", "O", "O", "O", "O", "O", "Ga", "Ga", "Ga", "Ga", "Ga", "Ga", "Ga", "Ga", "Ga", "Ga", "Ga", "Ga", "Ga", "Ga", "Ga", "Ga", "Ga", "Ga", "Ga", "Ga", "Ga", "Ga", "Ga", "Ga", "Ga", "Ga", "Ga", "Ga"], "cell": [[5.796, 0.0, 0.0], [-2.772943, 12.023382, 0.0], [0.0, 0.0, 21.331212]], "positions": [[0.158764, 1.756572, 0.0], [0.158764, 1.756572, 3.065629], [0.158764, 1.756572, 6.131258], [0.158764, 1.756572, 9.196887], [2.737411, 1.861389, 3.065629], [2.737411, 1.861389, 6.131258], [2.737411, 1.861389, 9.196887], [0.141021, 5.768634, 0.0], [0.141021, 5.768634, 3.065629], [0.141021, 5.768634, 6.131258], [0.141021, 5.768634, 9.196887], [2.864373, 6.169412, 3.065629], [2.864373, 6.169412, 6.131258], [2.864373, 6.169412, 9.196887], [0.282814, 10.167092, 0.0], [0.282814, 10.167092, 3.065629], [0.282814, 10.167092, 6.131258], [0.282814, 10.167092, 9.196887], [2.852048, 10.274099, 3.065629], [2.852048, 10.274099, 6.131258], [2.852048, 10.274099, 9.196887], [4.307648, 0.109487, 1.532814], [4.307648, 0.109487, 4.598443], [4.307648, 0.109487, 7.664072], [1.438601, 3.718016, 1.532814], [1.438601, 3.718016, 4.598443], [1.438601, 3.718016, 7.664072], [1.438601, 3.718016, 10.729701], [4.353495, 3.993403, 1.532814], [4.353495, 3.993403, 4.598443], [4.353495, 3.993403, 7.664072], [-1.283507, 8.101518, 1.532814], [-1.283507, 8.101518, 4.598443], [-1.283507, 8.101518, 7.664072], [-1.283507, 8.101518, 10.729701], [1.555545, 8.332977, 1.532814], [1.555545, 8.332977, 4.598443], [1.555545, 8.332977, 7.664072], [-1.294039, 11.923771, 1.532814], [-1.294039, 11.923771, 4.598443], [-1.294039, 11.923771, 7.664072], [-1.294039, 11.923771, 10.729701], [2.961758, 4.014825, 0.0], [2.961758, 4.014825, 3.065629], [2.961758, 4.014825, 6.131258], [2.961758, 4.014825, 9.196887], [0.090115, 7.97095, 3.065629], [0.090115, 7.97095, 6.131258], [0.090115, 7.97095, 9.196887], [1.30202, 1.74214, 1.532814], [1.30202, 1.74214, 4.598443], [1.30202, 1.74214, 7.664072], [1.69919, 10.295278, 1.532814], [1.69919, 10.295278, 4.598443], [1.69919, 10.295278, 7.664072], [1.69919, 10.295278, 10.729701], [4.338214, 0.999492, 0.0], [4.338214, 0.999492, 3.065629], [4.338214, 0.999492, 6.131258], [4.338214, 0.999492, 9.196887], [-1.320694, 11.020765, 3.065629], [-1.320694, 11.020765, 6.131258], [-1.320694, 11.020765, 9.196887], [0.05937, 4.84334, 1.532814], [0.05937, 4.84334, 4.598443], [0.05937, 4.84334, 7.664072], [2.986421, 7.170659, 1.532814], [2.986421, 7.170659, 4.598443], [2.986421, 7.170659, 7.664072], [2.986421, 7.170659, 10.729701], [0.17371, 1.96582, 12.244203], [0.17371, 1.96582, 15.273206], [0.17371, 1.96582, 18.302209], [2.791502, 2.088574, 12.244203], [2.791502, 2.088574, 15.273206], [2.791502, 2.088574, 18.302209], [2.791502, 2.088574, -0.0], [0.108693, 5.97602, 12.244203], [0.108693, 5.97602, 15.273206], [0.108693, 5.97602, 18.302209], [2.914364, 6.047361, 12.244203], [2.914364, 6.047361, 15.273206], [2.914364, 6.047361, 18.302209], [2.914364, 6.047361, -0.0], [0.231555, 9.934807, 12.244203], [0.231555, 9.934807, 15.273206], [0.231555, 9.934807, 18.302209], [2.849347, 10.057562, 12.244203], [2.849347, 10.057562, 15.273206], [2.849347, 10.057562, 18.302209], [2.849347, 10.057562, -0.0], [4.300836, 0.035671, 10.729702], [4.300836, 0.035671, 13.758705], [4.300836, 0.035671, 16.787708], [4.300836, 0.035671, 19.816711], [1.618026, 3.923117, 13.758705], [1.618026, 3.923117, 16.787708], [1.618026, 3.923117, 19.816711], [4.235818, 4.045871, 10.729702], [4.235818, 4.045871, 13.758705], [4.235818, 4.045871, 16.787708], [4.235818, 4.045871, 19.816711], [-1.212761, 7.977511, 13.758705], [-1.212761, 7.977511, 16.787708], [-1.212761, 7.977511, 19.816711], [1.405031, 8.100265, 10.729702], [1.405031, 8.100265, 13.758705], [1.405031, 8.100265, 16.787708], [1.405031, 8.100265, 19.816711], [-1.277779, 11.987711, 13.758705], [-1.277779, 11.987711, 16.787708], [-1.277779, 11.987711, 19.816711], [3.022959, 4.100132, 12.244203], [3.022959, 4.100132, 15.273206], [3.022959, 4.100132, 18.302209], [9.8e-05, 7.92325, 12.244203], [9.8e-05, 7.92325, 15.273206], [9.8e-05, 7.92325, 18.302209], [9.8e-05, 7.92325, -0.0], [1.38657, 1.911559, 10.729702], [1.38657, 1.911559, 13.758705], [1.38657, 1.911559, 16.787708], [1.38657, 1.911559, 19.816711], [1.636487, 10.111823, 13.758705], [1.636487, 10.111823, 16.787708], [1.636487, 10.111823, 19.816711], [4.363033, 1.07555, 12.244203], [4.363033, 1.07555, 15.273206], [4.363033, 1.07555, 18.302209], [-1.339976, 10.947831, 12.244203], [-1.339976, 10.947831, 15.273206], [-1.339976, 10.947831, 18.302209], [-1.339976, 10.947831, -0.0], [0.046495, 4.936141, 10.729702], [0.046495, 4.936141, 13.758705], [0.046495, 4.936141, 16.787708], [0.046495, 4.936141, 19.816711], [2.976562, 7.087241, 13.758705], [2.976562, 7.087241, 16.787708], [2.976562, 7.087241, 19.816711]]}, "structure_after_relaxing_A": {"symbols": ["O", "O", "O", "O", "O", "O", "O", "O", "O", "O", "O", "O", "O", "O", "O", "O", "O", "O", "O", "O", "O", "O", "O", "O", "O", "O", "O", "O", "O", "O", "O", "O", "O", "O", "O", "O", "O", "O", "O", "O", "O", "O", "In", "In", "In", "In", "In", "In", "In", "Al", "Al", "Al", "Al", "Al", "Al", "Al", "Al", "Al", "Al", "Al", "Al", "Al", "Al", "Al", "Al", "Al", "Ga", "Ga", "Ga", "Ga", "O", "O", "O", "O", "O", "O", "O", "O", "O", "O", "O", "O", "O", "O", "O", "O", "O", "O", "O", "O", "O", "O", "O", "O", "O", "O", "O", "O", "O", "O", "O", "O", "O", "O", "O", "O", "O", "O", "O", "O", "O", "O", "Ga", "Ga", "Ga", "Ga", "Ga", "Ga", "Ga", "Ga", "Ga", "Ga", "Ga", "Ga", "Ga", "Ga", "Ga", "Ga", "Ga", "Ga", "Ga", "Ga", "Ga", "Ga", "Ga", "Ga", "Ga", "Ga", "Ga", "Ga"], "cell": [[5.796, 0.0, 0.0], [-2.772943, 12.023382, 0.0], [0.0, 0.0, 21.331212]], "positions": [[0.131231, 1.817794, 0.092526], [0.149531, 1.776443, 3.085373], [0.158764, 1.756572, 6.131258], [0.123706, 1.817151, 9.126073], [2.74078, 1.888407, 3.07327], [2.737411, 1.861389, 6.131258], [2.758423, 1.899992, 9.136534], [0.147096, 5.942413, 0.092935], [0.163408, 5.782751, 3.097253], [0.141021, 5.768634, 6.131258], [0.125827, 5.793593, 9.122022], [2.912454, 6.216508, 3.03389], [2.864373, 6.169412, 6.131258], [2.901134, 6.207019, 9.216832], [0.264511, 10.003528, 0.051879], [0.276207, 10.145618, 3.063381], [0.282814, 10.167092, 6.131258], [0.267196, 10.128189, 9.206074], [2.852548, 10.227771, 3.07575], [2.852048, 10.274099, 6.131258], [2.847305, 10.211938, 9.176284], [4.297511, 0.067057, 1.560855], [4.307648, 0.109487, 4.598443], [4.303303, 0.083592, 7.651203], [1.459288, 3.770407, 1.528345], [1.438601, 3.718016, 4.598443], [1.456873, 3.730191, 7.670211], [1.557771, 3.841355, 10.818368], [4.390322, 4.029526, 1.526812], [4.353495, 3.993403, 4.598443], [4.349411, 3.988529, 7.673594], [-1.205906, 8.0737, 1.387143], [-1.283507, 8.101518, 4.598443], [-1.288795, 8.123743, 7.673952], [-1.248827, 8.039911, 10.884783], [1.487601, 8.27052, 1.458832], [1.555545, 8.332977, 4.598443], [1.530894, 8.32262, 7.678795], [-1.29384, 11.965564, 1.609192], [-1.294039, 11.923771, 4.598443], [-1.297512, 11.926386, 7.660737], [-1.288194, 11.933838, 10.655219], [3.021451, 4.054939, -0.027967], [2.975404, 4.05916, 3.051672], [2.961758, 4.014825, 6.131258], [2.995171, 4.066806, 9.238397], [0.069666, 7.947897, 3.027236], [0.090115, 7.97095, 6.131258], [0.043089, 7.942117, 9.251529], [1.321118, 1.792958, 1.581405], [1.30202, 1.74214, 4.598443], [1.321586, 1.763478, 7.640578], [1.650708, 10.229388, 1.58082], [1.69919, 10.295278, 4.598443], [1.692692, 10.26362, 7.643017], [1.650361, 10.210672, 10.671092], [4.337721, 1.009067, 0.066012], [4.333716, 1.009229, 3.072027], [4.338214, 0.999492, 6.131258], [4.332491, 1.001976, 9.158226], [-1.33001, 11.000174, 3.089135], [-1.320694, 11.020765, 6.131258], [-1.335702, 10.984766, 9.160636], [0.085012, 4.906673, 1.546732], [0.05937, 4.84334, 4.598443], [0.061814, 4.827241, 7.638211], [3.001534, 7.216345, 1.480357], [2.986421, 7.170659, 4.598443], [2.979834, 7.184022, 7.668668], [2.971635, 7.145545, 10.801329], [0.171085, 1.894188, 12.227003], [0.17371, 1.96582, 15.273206], [0.171479, 1.911856, 18.305596], [2.775983, 2.050302, 12.250791], [2.791502, 2.088574, 15.273206], [2.778311, 2.073065, 18.306007], [2.761905, 1.903494, 0.088245], [0.130641, 6.014353, 12.232564], [0.108693, 5.97602, 15.273206], [0.137739, 6.009015, 18.29475], [2.897814, 6.028422, 12.256057], [2.914364, 6.047361, 15.273206], [2.918371, 6.055749, 18.311302], [2.913318, 6.165027, -0.00338], [0.254314, 9.989248, 12.209179], [0.231555, 9.934807, 15.273206], [0.236901, 9.953026, 18.304959], [2.80167, 10.149995, 12.16875], [2.849347, 10.057562, 15.273206], [2.836931, 10.070796, 18.328175], [2.814984, 10.151603, 0.092869], [4.296747, 0.054873, 10.657917], [4.291717, 0.044267, 13.757622], [4.300836, 0.035671, 16.787708], [4.2982, 0.086164, 19.886665], [1.608479, 3.915212, 13.765938], [1.618026, 3.923117, 16.787708], [1.555006, 3.866956, 19.740927], [4.284477, 3.992377, 10.881451], [4.244782, 4.04992, 13.784593], [4.235818, 4.045871, 16.787708], [4.319481, 4.021868, 19.674193], [-1.219483, 7.994376, 13.783098], [-1.212761, 7.977511, 16.787708], [-1.176625, 7.999437, 19.799009], [1.480806, 8.243862, 10.811915], [1.417061, 8.119537, 13.762158], [1.405031, 8.100265, 16.787708], [1.418438, 8.143135, 19.823831], [-1.284802, 11.966155, 13.746842], [-1.277779, 11.987711, 16.787708], [-1.285289, 11.953042, 19.837901], [3.005591, 4.053117, 12.306932], [3.022959, 4.100132, 15.273206], [3.014823, 4.078863, 18.263096], [0.026898, 7.986278, 12.307016], [9.8e-05, 7.92325, 15.273206], [0.016238, 7.9537, 18.281199], [0.055383, 7.973997, -0.044286], [1.324884, 1.822291, 10.676892], [1.37746, 1.879845, 13.747143], [1.38657, 1.911559, 16.787708], [1.315067, 1.84805, 19.859031], [1.648283, 10.144634, 13.736649], [1.636487, 10.111823, 16.787708], [1.642734, 10.17492, 19.864648], [4.343223, 1.043656, 12.211222], [4.363033, 1.07555, 15.273206], [4.342845, 1.06307, 18.321212], [-1.346462, 10.951171, 12.207571], [-1.339976, 10.947831, 15.273206], [-1.34453, 10.950099, 18.305622], [-1.337431, 10.965888, 0.064055], [0.047236, 4.914896, 10.755176], [0.048199, 4.950897, 13.746204], [0.046495, 4.936141, 16.787708], [0.064489, 4.989499, 19.819557], [2.980584, 7.083486, 13.763235], [2.976562, 7.087241, 16.787708], [2.99811, 7.148623, 19.788456]]}}, "run_times": ["r²SCAN relaxation of a strained layer in the DFT code, 2 runs (20 atoms): 20 to 27 s each on 16 vCPUs (AMD EPYC).", "r²SCAN bands and permittivity of a strained layer in the DFT code, 2 runs (20 atoms): 73 to 101 s each on 16 vCPUs (AMD EPYC).", "r²SCAN, HSE06, dielectric-dependent hybrid and spin–orbit levels of a strained layer in the DFT code, 2 runs (20 atoms): 62 to 72 s each on 16 vCPUs (AMD EPYC).", "r²SCAN relaxation of the superlattice (140 atoms): 320 s on 16 vCPUs (Intel Xeon)."]}